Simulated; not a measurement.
{"formula": "Ti5VSb2", "space_group": "P-4m2", "property": "orbital make-up of the electronic states", "method": {"name": "r²SCAN, with Löwdin's projections of the states", "program": "our DFT code", "known_error": "In our tests on 61 crystals, our DFT code and VASP agreed within 0.05 eV on a centre and 1 point on a share nine times in ten, but another choice of orbitals often changes a share by 10 to 60% of itself, and typically moves a centre by 0.1 eV, or by 0.3 for an early metal's d and 0.7 for a metal's p."}, "notes": ["Our DFT code projects the states on free atoms' orbitals, made orthogonal by Löwdin's method, and our own script averages over energy, so counts and shares are approximate.", "A shell's centre is the mean energy of the middle 80% of its filled states, over all its element's atoms, and its marks are the means around their 10% and 90% points. Its count includes its share of the bonds, so a formally empty shell has one too.", "Energies are from the Fermi level, and states are counted down to −17 eV. A shell may have gaps between its marks, so its centre is a mean and needn't be a level. Weight in a distant band can pull a mark far out, and the centre too.", "Densities of states are of both spins, and are converged to about 5%, except beside narrow peaks and in dips. Those at the Fermi level are averaged over about 0.1 eV, so beside a steep edge they take in its tail.", "The rest of the states lies in shells that aren't named, such as most elements' outer s, or in no orbital, as between the atoms. Most metals' empty p shells aren't projected on, so their neighbours' counts and shares take in part of that weight.", "These states are calculated without spin–orbit coupling, which would split Sb 5p.", "The remaining notes are on the crystal's structure and ground state.", "r²SCAN can give a metal moments that are too large, or that the real one lacks, and can choose the wrong order."], "values": {"filled_shells": {"Ti 3d": {"electrons_per_atom": 3.1, "centre_eV": -1.32, "lower_mark_eV": -4.1, "upper_mark_eV": -0.2}, "V 3d": {"electrons_per_atom": 4.0, "centre_eV": -1.4, "lower_mark_eV": -3.5, "upper_mark_eV": -0.4}, "Sb 5s": {"electrons_per_atom": 1.5, "centre_eV": -10.68, "lower_mark_eV": -11.2, "upper_mark_eV": -9.0}, "Sb 5p": {"electrons_per_atom": 3.8, "centre_eV": -4.18, "lower_mark_eV": -5.6, "upper_mark_eV": -2.5}}, "states_at_the_fermi_level_per_eV_per_atom": 1.06, "mean_states_per_eV_per_atom_in_ranges_from_the_fermi_level": {"−1.5 to 0 eV": 1.16, "−0.3 to 0 eV": 1.13, "0 to 0.3 eV": 1.17, "0 to 1.5 eV": 0.83}, "shares_at_the_fermi_level_percent": {"Ti 3d": 77, "V 3d": 10, "Sb 5p": 3, "the rest": 10}, "states_at_the_fermi_level_per_eV_per_atom_of_its_element": {"Ti 3d": 1.31, "V 3d": 0.87, "Sb 5s": 0.015, "Sb 5p": 0.11}}, "structure": {"cell": {"a": 5.15, "c": 5.22}, "sites": [["Ti", "1a", 0, 0, 0], ["Ti", "4k", 0.248, 0.5, 0.2492], ["V", "1d", 0, 0, 0.5], ["Sb", "2g", 0, 0.5, 0.7495]], "relaxed_in": "r²SCAN", "starting_structure": "a calculated one from the Open Quantum Materials Database"}, "ground_state": {"method": "r²SCAN", "program": "our DFT code", "energy_above_hull_meV_per_atom": 26, "magnetic_order": "antiferromagnetic"}, "notes_on_the_results": {"notes": ["Within 1.5 eV of the Fermi level the density of states, per eV and atom and averaged over about 0.1 eV, is highest (1.69) at the lower end of that range. Within 1.5 eV of the Fermi level it is lowest (0.51) at +0.70 eV."]}, "run_times": {"this_property": ["Our DFT code, r²SCAN single point with density of states (16 atoms, 175 k-points, 1,053-point k-mesh for the density of states, spin-polarised): 3.4 min on 16 vCPUs (Intel Xeon)."]}}